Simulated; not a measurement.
{"series": "Wet etching by H₃PO₄, with 3 further water molecules: Sn(OH)₃ bound to a metal through O", "what_changes": "the group that leaves", "about": "These values are gathered from the members' own records, and the series may have further members that aren't given here. A pair of members is compared in the methods that have both. The methods disagree on it if two put it in opposite orders, each by more than any stated margin, and it's otherwise too close to tell if one is within that margin. Signs are counted likewise. A percentage is null where the mean size is within the margin. Agreement between methods doesn't show that they're right.", "quantities": [{"quantity": "the free-energy barrier at 25 °C, in kJ/mol, as the largest rise from the separate reactants, their complex or an intermediate", "methods_and_checks": ["Each cluster is a free molecule, whose name gives the bond that breaks after a dash, or as atoms 1 and 2 of its SMILES, and one step's rate isn't a film's etch rate. The functionals' values are def2-TZVPD single points by PySCF 2.15.1, in SMD water unless another continuum is named, on B3LYP-D4's structures, which a learned potential proposed, and with B3LYP-D4's vibrations. Any CCSD(T) is Psi4 1.11's DLPNO, with MP2's correction to the basis limit and ωB97M-V's solvation. The separate reactants are the cluster alone, and the etchant with its waters, each at 1 mol/L but for water, which is pure. Every method's barrier is along the path whose top is the lowest found by ωB97M-V, though it may start from a minimum beside that path, and every method's highest free energy is on that same path, which needn't be the lowest by the other methods. These calculations missed their check against measurements. ωB97M-V's barriers are 13 kJ/mol (17%) off on average for molecules in water, and order 49 of 53 clearly different pairs rightly, but its differences are about as far off as the measured ones are large. Against films' etch rates it's 27 kJ/mol (30%) off for Si, Ge and their compounds, and 44 (54%) too low for metals' oxides. It orders only 24 of 35 clear pairs of films rightly, and wrongly makes nitride faster than silica in dilute HF, and Ge slower than Si in H₂O₂.", "A metal starts with at most four neighbours here, fewer than it has in many solids, and so may react far more easily than its film. Its levels include its uptake of water, which is taken to be fast, so they aren't like for like with a nonmetal's. It can take up only the case's own few waters, which it shares with any second metal, so it may still have too few."], "members": [{"member": "Sn(OH)₃–OIn(OH)₂(H₂O)", "note": "Binding first.", "ωB97M-V": 62.9, "PBE0-D3(BJ)": 60.4, "r²SCAN-D4": 60.5, "LC-ωPBE-D3(BJ)": 62.5, "ωB97M-V in C-PCM": 73.4}, {"member": "Sn(OH)₃–OGa(OH)₂(H₂O)", "note": "Binding first. Its record lists a doubt.", "ωB97M-V": 68.2, "PBE0-D3(BJ)": 61.5, "r²SCAN-D4": 58.0, "LC-ωPBE-D3(BJ)": 67.0, "ωB97M-V in C-PCM": 93.6}, {"member": "Sn(OH)₃–OZn(OH)(H₂O)₂", "note": "Binding first. Its record lists a doubt.", "ωB97M-V": 42.2, "PBE0-D3(BJ)": 46.4, "r²SCAN-D4": 47.2, "LC-ωPBE-D3(BJ)": 47.1, "ωB97M-V in C-PCM": 47.1}, {"member": "Sn(OH)₃–OSn(OH)₃", "note": "Binding first. Its record lists a doubt.", "ωB97M-V": 49.4, "PBE0-D3(BJ)": 41.3, "r²SCAN-D4": 47.9, "LC-ωPBE-D3(BJ)": 45.5, "ωB97M-V in C-PCM": 61.2}], "agreement": {"margin": 4.0, "all methods": {"on_each_member's_sign": {"agree": 4, "disagree": 0}, "on_each_pair's_order": {"agree": 4, "disagree": 1, "too_close_to_tell": 1}}, "PBE0-D3(BJ) against ωB97M-V": {"on_each_member's_sign": {"agree": 4, "disagree": 0}, "on_each_pair's_order": {"agree": 4, "disagree": 1, "too_close_to_tell": 1}, "mean_difference": -3.28, "mean_absolute_difference_as_percent_of_the_mean_size": 9.7, "mean_absolute_difference_in_changes_between_members_as_percent_of_their_mean_size": 44.9}, "r²SCAN-D4 against ωB97M-V": {"on_each_member's_sign": {"agree": 4, "disagree": 0}, "on_each_pair's_order": {"agree": 4, "disagree": 0, "too_close_to_tell": 2}, "mean_difference": -2.28, "mean_absolute_difference_as_percent_of_the_mean_size": 8.6, "mean_absolute_difference_in_changes_between_members_as_percent_of_their_mean_size": 50.8}, "LC-ωPBE-D3(BJ) against ωB97M-V": {"on_each_member's_sign": {"agree": 4, "disagree": 0}, "on_each_pair's_order": {"agree": 5, "disagree": 0, "too_close_to_tell": 1}, "mean_difference": -0.15, "mean_absolute_difference_as_percent_of_the_mean_size": 4.7, "mean_absolute_difference_in_changes_between_members_as_percent_of_their_mean_size": 29.7}, "ωB97M-V in C-PCM against ωB97M-V": {"on_each_member's_sign": {"agree": 4, "disagree": 0}, "on_each_pair's_order": {"agree": 6, "disagree": 0}, "mean_difference": 13.2, "mean_absolute_difference_as_percent_of_the_mean_size": 23.6, "mean_absolute_difference_in_changes_between_members_as_percent_of_their_mean_size": 68.6}}}, {"quantity": "the path's highest free energy above the separate reactants at 25 °C, in kJ/mol", "methods_and_checks": ["Each cluster is a free molecule, whose name gives the bond that breaks after a dash, or as atoms 1 and 2 of its SMILES, and one step's rate isn't a film's etch rate. The functionals' values are def2-TZVPD single points by PySCF 2.15.1, in SMD water unless another continuum is named, on B3LYP-D4's structures, which a learned potential proposed, and with B3LYP-D4's vibrations. Any CCSD(T) is Psi4 1.11's DLPNO, with MP2's correction to the basis limit and ωB97M-V's solvation. The separate reactants are the cluster alone, and the etchant with its waters, each at 1 mol/L but for water, which is pure. Every method's barrier is along the path whose top is the lowest found by ωB97M-V, though it may start from a minimum beside that path, and every method's highest free energy is on that same path, which needn't be the lowest by the other methods. These calculations missed their check against measurements. ωB97M-V's barriers are 13 kJ/mol (17%) off on average for molecules in water, and order 49 of 53 clearly different pairs rightly, but its differences are about as far off as the measured ones are large. Against films' etch rates it's 27 kJ/mol (30%) off for Si, Ge and their compounds, and 44 (54%) too low for metals' oxides. It orders only 24 of 35 clear pairs of films rightly, and wrongly makes nitride faster than silica in dilute HF, and Ge slower than Si in H₂O₂.", "A metal starts with at most four neighbours here, fewer than it has in many solids, and so may react far more easily than its film. Its levels include its uptake of water, which is taken to be fast, so they aren't like for like with a nonmetal's. It can take up only the case's own few waters, which it shares with any second metal, so it may still have too few."], "members": [{"member": "Sn(OH)₃–OIn(OH)₂(H₂O)", "ωB97M-V": -88.2, "r²SCAN-D4": -97.8, "LC-ωPBE-D3(BJ)": -82.3}, {"member": "Sn(OH)₃–OGa(OH)₂(H₂O)", "ωB97M-V": -43.1, "PBE0-D3(BJ)": -39.7, "r²SCAN-D4": -65.9, "LC-ωPBE-D3(BJ)": -41.4, "ωB97M-V in C-PCM": -36.7}, {"member": "Sn(OH)₃–OZn(OH)(H₂O)₂", "ωB97M-V": -111.5, "PBE0-D3(BJ)": -95.8, "r²SCAN-D4": -115.7, "LC-ωPBE-D3(BJ)": -103.3, "ωB97M-V in C-PCM": -125.3}, {"member": "Sn(OH)₃–OSn(OH)₃", "ωB97M-V": -67.4, "PBE0-D3(BJ)": -58.1, "r²SCAN-D4": -82.8, "LC-ωPBE-D3(BJ)": -68.5, "ωB97M-V in C-PCM": -65.8}]}, {"quantity": "the free energy of the whole reaction with the neutral reagent, between separate molecules with no explicit water at 25 °C, in kJ/mol", "methods_and_checks": ["Each cluster is a free molecule, whose name gives the bond that breaks after a dash, or as atoms 1 and 2 of its SMILES, and one step's rate isn't a film's etch rate. The functionals' values are def2-TZVPD single points by PySCF 2.15.1, in SMD water unless another continuum is named, on B3LYP-D4's structures, which a learned potential proposed, and with B3LYP-D4's vibrations. Any CCSD(T) is Psi4 1.11's DLPNO, with MP2's correction to the basis limit and ωB97M-V's solvation. The separate reactants are the cluster alone, and the etchant with its waters, each at 1 mol/L but for water, which is pure.", "Against eight measured equilibria, ωB97M-V's net reactions are 28 kJ/mol (109%) too favourable for the four in which HF replaces a borate's OH, and 6 (47%) off on average for the rest."], "members": [{"member": "Sn(OH)₃–OIn(OH)₂(H₂O)", "ωB97M-V": -5.4, "PBE0-D3(BJ)": -4.5, "r²SCAN-D4": -1.7, "LC-ωPBE-D3(BJ)": -6.5, "CCSD(T)": -2.0, "ωB97M-V in C-PCM": 4.8}, {"member": "Sn(OH)₃–OGa(OH)₂(H₂O)", "ωB97M-V": -6.1, "PBE0-D3(BJ)": -5.0, "r²SCAN-D4": -2.2, "LC-ωPBE-D3(BJ)": -6.8, "CCSD(T)": -5.0, "ωB97M-V in C-PCM": 4.4}, {"member": "Sn(OH)₃–OZn(OH)(H₂O)₂", "ωB97M-V": -5.5, "PBE0-D3(BJ)": -3.6, "r²SCAN-D4": 0.1, "LC-ωPBE-D3(BJ)": -7.8, "CCSD(T)": -5.1, "ωB97M-V in C-PCM": 10.9}, {"member": "Sn(OH)₃–OSn(OH)₃", "ωB97M-V": -15.8, "PBE0-D3(BJ)": -16.9, "r²SCAN-D4": -14.6, "LC-ωPBE-D3(BJ)": -17.3, "CCSD(T)": -12.1, "ωB97M-V in C-PCM": -7.7}], "agreement": {"margin": 4.0, "all methods": {"on_each_member's_sign": {"agree": 1, "disagree": 3}, "on_each_pair's_order": {"agree": 3, "disagree": 0, "too_close_to_tell": 3}}, "PBE0-D3(BJ) against ωB97M-V": {"on_each_member's_sign": {"agree": 3, "disagree": 0, "too_close_to_tell": 1}, "on_each_pair's_order": {"agree": 3, "disagree": 0, "too_close_to_tell": 3}, "mean_difference": 0.7, "mean_absolute_difference_as_percent_of_the_mean_size": 15.2, "mean_absolute_difference_in_changes_between_members_as_percent_of_their_mean_size": 28.9}, "r²SCAN-D4 against ωB97M-V": {"on_each_member's_sign": {"agree": 1, "disagree": 0, "too_close_to_tell": 3}, "on_each_pair's_order": {"agree": 3, "disagree": 0, "too_close_to_tell": 3}, "mean_difference": 3.6, "mean_absolute_difference_as_percent_of_the_mean_size": 43.9, "mean_absolute_difference_in_changes_between_members_as_percent_of_their_mean_size": 42.1}, "LC-ωPBE-D3(BJ) against ωB97M-V": {"on_each_member's_sign": {"agree": 4, "disagree": 0}, "on_each_pair's_order": {"agree": 3, "disagree": 0, "too_close_to_tell": 3}, "mean_difference": -1.4, "mean_absolute_difference_as_percent_of_the_mean_size": 17.1, "mean_absolute_difference_in_changes_between_members_as_percent_of_their_mean_size": 16.4}, "CCSD(T) against ωB97M-V": {"on_each_member's_sign": {"agree": 3, "disagree": 0, "too_close_to_tell": 1}, "on_each_pair's_order": {"agree": 3, "disagree": 0, "too_close_to_tell": 3}, "mean_difference": 2.15, "mean_absolute_difference_as_percent_of_the_mean_size": 26.2, "mean_absolute_difference_in_changes_between_members_as_percent_of_their_mean_size": 38.4}, "ωB97M-V in C-PCM against ωB97M-V": {"on_each_member's_sign": {"agree": 1, "disagree": 3}, "on_each_pair's_order": {"agree": 3, "disagree": 0, "too_close_to_tell": 3}, "mean_difference": 11.3, "mean_absolute_difference_as_percent_of_the_mean_size": 137.8, "mean_absolute_difference_in_changes_between_members_as_percent_of_their_mean_size": 79.2}}}]}